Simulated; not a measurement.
{"formula": "NaReO2F4", "space_group": "P-42_1m", "property": "relaxed structure and formation energy", "method": {"name": "r²SCAN+rVV10", "program": "our DFT code", "known_error": "On layered crystals in our tests, it missed measured formation enthalpies by 0.08 eV per atom and volumes by 1.9% on average; but in 131 F-rich crystals, r²SCAN+rVV10, mostly without a U, made every volume smaller than the measured one, by 6% on average. Its competing phases and elements may have used any of our builds. Put on one zero, their energies agreed within 0.13 meV per atom in nine of ten, but about one magnetic run in fifty ended in another state."}, "notes": ["A learned potential took the relaxation's first steps, and DFT finished it. No distortion of lower symmetry was looked for, except any that an order of spins or orbitals brings, so the crystal may be unstable against one.", "The values with spin–orbit coupling rest on a further run, with no atom moved. All the others leave it out. In our tests on six compounds, our DFT code and VASP differed by 0.01 eV per atom on average in the coupling's effect on the formation energy.", "The hull is built from a list of measured and predicted phases of these elements, in the same method. Most of those were relaxed by a learned potential and then loosely by DFT, which in a few left the potential's cell as it was.", "In our tests the cohesive energies of 22 transition metals missed by 0.4 eV per atom on average, and a compound carries its elements' errors in proportion.", "A label such as F1 counts that element's sites, in the structure's order.", "The formation energy is relative to bcc Na, hcp Re, O₂ molecules and F₂ molecules.", "Our list of phases has no other structure of this formula, so none was compared.", "The gap of a halide in r²SCAN+rVV10 is typically 25 to 35% too narrow, by our tests.", "With spin–orbit coupling a gap in r²SCAN+rVV10 is usually too narrow, so it needn't be nearer the real one than the gap without."], "values": {"formation_energy_eV_per_atom": -2.431, "energy_above_hull_meV_per_atom": 0, "cohesive_energy_eV_per_atom": 4.73, "band_gap_eV": 3.79, "gap_is_direct": true, "least_direct_gap_eV": 3.79, "density_g_per_cm3": 4.78, "volume_Å3_per_atom": 13.78, "magnetic_order": "none", "formation_energy_with_spin_orbit_eV_per_atom": -2.42, "band_gap_with_spin_orbit_eV": 3.68, "least_direct_gap_with_spin_orbit_eV": 3.68, "dimensions_of_bonding": 2, "is_polar": false, "nearest_neighbours_Å": {"Re–O": 1.68, "Re–F": 1.87, "Na–F": 2.24}, "neighbours": {"Na": "6 F (2 at 2.24, 2 at 2.26 and 2 at 2.27 Å) [NaF₆ octahedron, angles 66 to 100°]", "Re": "2 O at 1.68 Å (103° apart) and 4 F (2 at 1.87 and 2 at 2.02 Å) [ReO₂F₄ octahedron, uneven bonds, angles 76 to 103°]", "O": "1 Re at 1.68 Å", "F1": "1 Re at 2.02 Å and 2 Na at 2.26 and 2.27 Å", "F2": "1 Re at 1.87 Å and 1 Na at 2.24 Å"}, "shortest_distances_of_other_pairs_Å": {"Na–Re": 3.49, "Na–Na": 3.86}, "lowest_mixture_of_other_formulas": [{"formula": "ReO2F3", "space_group": "P2_1/c", "share_of_atoms": 0.75, "formation_energy_eV_per_atom": -2.163, "structure_is_from": "the Materials Project"}, {"formula": "NaF", "space_group": "Fm-3m", "share_of_atoms": 0.25, "formation_energy_eV_per_atom": -2.981, "structure_is_from": "the Materials Project"}], "energy_above_that_mixture_meV_per_atom": -63}, "structure": {"cell": {"a": 4.929, "c": 9.079}, "sites": [["Na", "2c", 0, 0.5, 0.0908], ["Re", "2c", 0, 0.5, 0.706], ["O", "4e", 0.1894, 0.6894, 0.5911], ["F", "4e", 0.178, 0.678, 0.8816], ["F", "4e", 0.2354, 0.7354, 0.2587]], "relaxed_in": "r²SCAN+rVV10", "before_relaxation": {"source": "a calculated one, made by putting other elements into a structure from the Materials Project or the Crystallography Open Database and relaxing it with the learned potential PET-OMat", "space_group": "P-42_1m", "cell": {"a": 5.174, "c": 9.55}, "sites": [["Na", "2c", 0, 0.5, 0.0937], ["Re", "2c", 0, 0.5, 0.7206], ["O", "4e", 0.1828, 0.6828, 0.6085], ["F", "4e", 0.174, 0.674, 0.8884], ["F", "4e", 0.2431, 0.7431, 0.2474]]}}, "notes_on_the_results": {"notes": ["Through its 6 F, Na shares an edge with 1 Re, and corners with 4 Na (Na–F–Na 117°) and 4 Re. Through its 2 O and 4 F, Re shares an edge with 1 Na, and corners with 4 Na.", "The strongest bonds, judged by their lengths, form layers, and the shortest contact between those is O–O at 3.03 Å.", "The relaxed crystal is itself among the listed phases, one built by analogy with a form of RbReO₂F₄.", "No moments survive from a start with parallel spins.", "The band gap is direct, at A. The conduction bands are as low at M, to within 0.01 eV."]}, "run_times": {"relaxation_and_ground_state": ["The learned potential PET-MAD, first guess at the structure, which DFT may not use (16 atoms): 10 s on 4 vCPUs (Intel Xeon).", "Our DFT code, r²SCAN+rVV10 single point, 2 runs (16 atoms): 8 s (36 k-points) and 18 s (75 k-points, spin-polarised) on 4 vCPUs.", "Our DFT code, r²SCAN+rVV10 relaxation, 2 runs (16 atoms): 10 s (192 k-points, 2 steps) and 13 s (75 k-points, 9 steps) on 16 vCPUs (AMD EPYC).", "Our DFT code, r²SCAN+rVV10 single point with band energies (16 atoms, 75 k-points, bands at 46 k-points): 8 s on 16 vCPUs (AMD EPYC).", "Our DFT code, r²SCAN+rVV10 single point with band energies (16 atoms, 75 k-points, bands at 12 k-points): 12 s on 4 vCPUs (AMD EPYC).", "Our DFT code, r²SCAN+rVV10+SOC single point with band energies, 2 runs (16 atoms, 36 k-points): 10 s (with a search for the band edges over many further k-points) and 12 s (bands at 11 k-points) on 16 vCPUs (AMD EPYC).", "Together these used 17 vCPU-minutes."]}}